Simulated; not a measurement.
{"formula": "Ho5YN6", "space_group": "C2/m", "property": "refractive index and optical absorption", "method": {"name": "r²SCAN by independent particles, moved to HSE06's gap, without excitons, local fields, phonons or spin–orbit coupling", "program": "our DFT code", "known_error": "We have no test with 4f electrons held in the core, and in our tests on 54 other crystals with direct gaps over 1.2 eV, it missed the refractive index measured below the gap by 3% on average."}, "notes": ["The 4f electrons of Ho are held in the core, so every transition from or to them is missing, and the real crystal can absorb light below these onsets.", "The onsets share the error of HSE06's gap. In our tests on six semiconductors with 4f electrons in the core, HSE06's gap was narrower than the measured one, mostly an edge of absorption, by 0.35 eV on average and by up to 0.6.", "Coordinates of k are in the reciprocal axes of the conventional cell.", "The remaining notes are on the crystal's structure and ground state.", "Ho is calculated as trivalent, with its 4f electrons held in the core, so their moment and levels are left out. Its PAW file is pslibrary's, regenerated with an added f projector that was set by agreement with VASP."], "caution": "The crystal's structure or ground state is in some doubt; see the notes after the results.", "values": {"refractive_index_at_long_wavelengths": 3.0, "electronic_permittivity": 8.99, "refractive_index_at_589_nm": 2.98, "birefringence_at_long_wavelengths": 0.0, "birefringence_at_589_nm": 0.002, "abbe_number": null, "onset_of_direct_absorption_at_1_per_μm_eV": 1.39, "onset_above_band_gap_eV": 0.46, "onset_of_direct_absorption_at_10_per_μm_eV": 1.48, "direct_absorption_at_589_nm_per_μm": 20, "efficiency_of_an_ideal_solar_cell_0.5_μm_thick_by_direct_absorption_percent": 19.3}, "structure": {"cell": {"a": 5.951, "b": 10.308, "c": 5.951, "beta": 109.47}, "sites": [["Ho", "2a", 0, 0, 0], ["Ho", "4g", 0, 0.3331, 0], ["Ho", "4h", 0, 0.1666, 0.5], ["Y", "2d", 0, 0.5, 0.5], ["N", "4i", 0.249, 0, 0.7508], ["N", "8j", 0.2492, 0.1673, 0.2494]], "relaxed_in": "r²SCAN", "starting_structure": "a calculated one from the Alexandria database"}, "ground_state": {"method": "r²SCAN", "program": "our DFT code", "energy_above_hull_meV_per_atom": 2, "magnetic_order_without_4f_moments": "none"}, "notes_on_the_results": {"notes": ["Every transition is moved up by 0.55 eV, which makes the least direct gap 1.39 eV, as in HSE06. The band gap in HSE06 is 0.93 eV, and without phonons nothing is absorbed between the two.", "The transition across r²SCAN's least direct gap, at the zone-boundary point k = (0.5, 0.5, −0.5), is allowed: its Kane energy 2|p|²/m is 3.54 eV, as a mean over polarisations. That is summed over the 2 transitions within about 0.03 eV of the lowest.", "Up to 8 eV, the mean ε₂, smoothed by 0.1 eV, has a peak of 5.9 at 1.8 eV.", "Light of 589 nm lies above the direct gap, so the index there is the real part of a complex one, which we haven't tested and which can change fast with the wavelength. The mean index doesn't rise from 656 nm to 486, where it is 3.14 and 2.77, so it has no Abbe number.", "Sunlight (AM1.5G) offers 51.7 mA/cm² above the band gap of 0.93 eV, of which a film 500 nm thick on a mirror, with no reflection at its front, absorbs 33.1 by direct transitions. With only the radiative loss of a perfect absorber with that gap, a film's efficiency would be 19.3%. With so indirect a gap a real film also absorbs with a phonon's help, as silicon does, and could be far more efficient.", "The remaining notes are on the crystal's structure and ground state.", "In r²SCAN, a gap as narrow as this crystal's is often half the real one, or less."]}, "run_times": {"this_property": ["Our DFT code, HSE06 single point with band energies (12 atoms, 100 k-points, bands at 5 k-points): 3.8 min on 16 vCPUs (Intel Xeon).", "Our DFT code, r²SCAN single point with independent-particle optics (12 atoms, 192 k-points, 116 bands, k·p interpolation between the k-points): 3.5 min on 4 vCPUs (Intel Xeon).", "Our DFT code, r²SCAN single point with independent-particle optics (12 atoms, 192 k-points, 1 k-point for the optics, 47 empty bands): 52 s on 4 vCPUs (Intel Xeon).", "Together these used 78 vCPU-minutes."]}}